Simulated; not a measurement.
{"formula": "Sc5Ir6Zn", "space_group": "Immm", "property": "relaxed structure and formation energy", "method": {"name": "r²SCAN", "program": "our DFT code", "known_error": "On alloys and other crystals with few anions or none in our tests, it missed measured formation enthalpies by 0.05 eV per atom and volumes by 1.5% on average. Its competing phases and elements may have used any of our builds. Put on one zero, their energies agreed within 0.13 meV per atom in nine of ten, but about one magnetic run in fifty ended in another state."}, "notes": ["A learned potential took the relaxation's first steps, and DFT finished it. No distortion of lower symmetry was looked for, except any that an order of spins or orbitals brings, so the crystal may be unstable against one.", "The values with spin–orbit coupling rest on a further run, with no atom moved. All the others leave it out. In our tests on six compounds, our DFT code and VASP differed by 0.01 eV per atom on average in the coupling's effect on the formation energy.", "The hull is built from a list of measured and predicted phases of these elements, in the same method. Most of those were relaxed by a learned potential and then loosely by DFT, which in a few left the potential's cell as it was.", "In our tests the cohesive energies of 22 transition metals missed by 0.4 eV per atom on average, and a compound carries its elements' errors in proportion.", "The states at the Fermi level are averaged over about 0.1 eV.", "A label such as Sc1 counts that element's sites, in the structure's order.", "The formation energy is relative to hcp Sc (ferromagnetic in r²SCAN, unlike the real metal; the moments lower that metal by about 40 meV per Sc atom), fcc Ir and hcp Zn.", "Our list of phases has no other structure of this formula, so none was compared."], "values": {"formation_energy_eV_per_atom": -0.979, "energy_above_hull_meV_per_atom": 7, "cohesive_energy_eV_per_atom": 6.34, "band_gap_eV": 0.0, "states_at_fermi_level_per_eV_per_atom": 0.29, "unenhanced_sommerfeld_coefficient_mJ_per_K2_per_mol_of_atoms": 0.68, "density_g_per_cm3": 12.47, "volume_Å3_per_atom": 16.01, "magnetic_order": "none", "formation_energy_with_spin_orbit_eV_per_atom": -0.958, "band_gap_with_spin_orbit_eV": 0.0, "states_at_fermi_level_with_spin_orbit_per_eV_per_atom": 0.27, "dimensions_of_bonding": 3, "is_polar": false, "nearest_neighbours_Å": {"Sc–Ir": 2.69, "Ir–Zn": 2.74}, "neighbours": {"Sc1": "8 Ir at 2.75 Å, 4 Sc at 3.18 Å and 2 Zn at 3.18 Å", "Sc2": "8 Ir (2 at 2.69, 4 at 2.75 and 2 at 2.82 Å), 2 Zn at 3.12 Å and 4 Sc (2 at 3.19 and 2 at 3.22 Å)", "Sc3": "8 Ir (2 at 2.74, 4 at 2.75 and 2 at 2.76 Å) and 6 Sc (2 at 3.18, 2 at 3.19 and 2 at 3.22 Å)", "Ir1": "6 Sc (2 at 2.69, 2 at 2.75 and 2 at 2.76 Å), 2 Zn at 2.75 Å and 6 Ir (4 at 3.17, 1 at 3.18 and 1 at 3.19 Å)", "Ir2": "7 Sc (1 at 2.74, 5 at 2.75 and 1 at 2.82 Å), 1 Zn at 2.74 Å and 6 Ir (2 at 3.17, 3 at 3.18 and 1 at 3.19 Å)", "Zn": "8 Ir (4 at 2.74 and 4 at 2.75 Å) and 6 Sc (4 at 3.12 and 2 at 3.18 Å)"}, "lowest_mixture_of_other_formulas": [{"formula": "ScIr", "space_group": "Pm-3m", "share_of_atoms": 0.741, "formation_energy_eV_per_atom": -1.122, "structure_is_from": "the Materials Project"}, {"formula": "ScIr2", "space_group": "P6_3/mmc", "share_of_atoms": 0.139, "formation_energy_eV_per_atom": -0.848, "structure_is_from": "OQMD"}, {"formula": "Ir4Zn9", "space_group": "I4/mmm", "share_of_atoms": 0.12, "formation_energy_eV_per_atom": -0.305, "structure_is_from": "our own calculations"}], "energy_above_that_mixture_meV_per_atom": 7}, "structure": {"cell": {"a": 4.488, "b": 6.368, "c": 13.448}, "sites": [["Sc", "2a", 0, 0, 0], ["Sc", "4i", 0, 0, 0.339], ["Sc", "4j", 0.5, 0, 0.1676], ["Ir", "4h", 0, 0.2507, 0.5], ["Ir", "8l", 0, 0.2505, 0.1662], ["Zn", "2d", 0.5, 0, 0.5]], "relaxed_in": "r²SCAN", "before_relaxation": {"source": "a calculated one from the Alexandria database", "space_group": "Immm", "cell": {"a": 4.544, "b": 6.343, "c": 13.604}, "sites": [["Sc", "2a", 0, 0, 0], ["Sc", "4i", 0, 0, 0.3386], ["Sc", "4j", 0.5, 0, 0.1676], ["Ir", "4h", 0, 0.2511, 0.5], ["Ir", "8l", 0, 0.2502, 0.1665], ["Zn", "2d", 0.5, 0, 0.5]]}}, "notes_on_the_results": {"notes": ["The ScIr₂ in the mixture lies 37 meV per atom below a measured form, which is in space group Fd-3m (COD 2310175).", "The relaxed crystal is itself among the listed phases, one from Alexandria.", "No lower state came from starting with parallel spins."]}, "run_times": {"relaxation_and_ground_state": ["The learned potential PET-MAD, first guess at the structure, which DFT may not use (12 atoms): 16 s on 4 vCPUs (AMD EPYC).", "Our DFT code, r²SCAN single point, 4 runs (12 atoms): from 10 s (200 k-points, light settings) to 31 s (200 k-points, spin-polarised, light settings) on 4 vCPUs (AMD EPYC), summing to 78 s.", "Our DFT code, r²SCAN single point (12 atoms, 480 k-points): 13 s on 16 vCPUs (AMD EPYC).", "Our DFT code, r²SCAN relaxation, 2 runs (12 atoms): 12 s (192 k-points, 5 steps) and 17 s (480 k-points, 4 steps) on 16 vCPUs (AMD EPYC).", "Our DFT code, r²SCAN single point with band energies (12 atoms, 240 k-points, bands at 220 k-points): 14 s on 16 vCPUs (AMD EPYC).", "Our DFT code, r²SCAN single point with density of states (12 atoms, 135 k-points, 1,080-point k-mesh for the density of states): 14 s on 16 vCPUs (AMD EPYC).", "Our DFT code, r²SCAN+SOC single point with density of states (12 atoms, 135 k-points, 1,080-point k-mesh for the density of states): 70 s on 16 vCPUs (AMD EPYC).", "Together these used 44 vCPU-minutes."]}}